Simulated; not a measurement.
{"title": "Cl₂ replacing H on (*Ge)(*GeH)₂GeH, on Ge(110), with one H on each top Ge atom", "sort": "exchange of an end group", "process": "chemical etching, by neutral molecules or atoms in a vacuum, with no ions, light or solvent", "equation": "(*Ge)(*GeH)₂GeH + Cl₂(g) → (*Ge)(*GeH)₂GeCl + HCl(g)", "notation": "A star marks an atom that is bound to the rest of the solid, a dot a dangling bond, and (g) one molecule or atom in the gas.", "surface": "Ge(110), with one H on each top Ge atom.", "molecules": ["Cl₂, chlorine"], "series": [{"series": "A molecule breaks one of a surface atom's bonds (the proton's relay: none; the surface: Ge(110), with one H on each top Ge atom; the site: 1; the bond: to H; the atom's end groups: H; the atom's bonds to the solid: 3)", "what_changes": "the etchant", "here": "Cl₂"}, {"series": "A molecule breaks one of a surface atom's bonds (the etchant: Cl₂; the proton's relay: none; the atom's end groups: H; the atom's bonds to the solid: 3; the kind of bond: an end group's)", "what_changes": "the surface and its site", "here": "Ge(110), with one H on each top Ge atom; site 1; (*Ge)(*GeH)₂GeH; bond to H"}], "method": {"slab": "The slab was cut from the bulk crystal, with 5 atomic layers and an H-capped back. The lowest layer and its H are held. For this record DFT relaxed all but the 24 held atoms of the slab's 84 (Ge₆₀H₂₄), in a periodic cell of 12.00 by 11.31 Å at 90° (1.36 nm²) that is 22.5 Å high. The cell's sides and the held atoms' places were set beforehand, with our DFT code, another plane-wave PAW code.", "dft": "Plane-wave PAW DFT in VASP 6.6.1, with a cutoff of 500 eV, a 2×2 mesh of k-points shifted from Γ by 0.5 and 0.5 of a step, Gaussian smearing of 0.01 eV and a dipole correction. Each gas is one molecule in a box, at the same cutoff. The PAW datasets are VASP's Cl_h, Ge_GW, Ge_d and H_GW, whose projectors are applied in real space on slabs. Of an element's two, the one with the d shell as valence is for its atoms in the bonds that the search named, those that leave, those bound to N, O or F before the step, and a gas's. Structures were converged on r²SCAN+rVV10's own forces, to 0.03 eV/Å unless a doubt says otherwise, by our optimiser, in which a learned potential only chooses the next point. Each energy is then a single point from a fresh start, with its total moment held at a whole number. Where a closed shell on a slab had orbitals that polarise easily, or a narrow gap, a start with opposed moments was tried too, and a triplet if that won, if the gap was narrow or, in r²SCAN+rVV10, if one atom had filled and empty levels close together. A molecule with a small gap was tried at other total moments. Other methods began from r²SCAN+rVV10's moments, and on a slab kept an open shell's total. The lowest state is given, and that search can miss a lower one. The values in HSE06-D3(BJ), rev-vdW-DF2 and RPBE are such single points on r²SCAN+rVV10's structures, and not those methods' own minima or saddles. RPBE has no dispersion term, so can put a state that dispersion binds, as it does a large adsorbed molecule, far too high. Short launches in RPBE start each run, seed its spins, and print the charges of r²SCAN+rVV10's orbitals, which they then hold still. Their energies and forces, of which VASP can warn, aren't used. HSE06's exact exchange is on VASP's coarser grid (PRECFOCK = Fast), which by an estimate puts about 1% of such cases off by 0.02 to 0.05 eV, or over 10% of a small value.", "search": "Paths were searched with the potential PET-MAD (PET-MAD-S 1.6, learned from r²SCAN without spin), with D3(BJ) added. From 1 choice of reacting atoms it relaxed 80 poses with the bonds half made, tried to climb from 16 of them to saddles, and drove the bonds from 26 other starts, and found 0 paths. A path, or another reaction altogether, may exist. Beside those counts, a second search from 40 new starts, with another learned potential, offered DFT no further path. Paths that begin after some other reaction were refused. That was so for 3 of the first search's tries, so another reaction may come first. The lowest product was also sought by a second search, from new starts. A further try sought open lines along which to lead the etchant to the bond, but none looked promising in PET-MAD, so DFT followed none.", "zero_point_terms": "They are harmonic, from the vibrations of 9 atoms at and around the reacting bonds, with all the others held. DFT's are from central differences of 0.03 Å, which soften the turning of an X–H, so that a free H₂'s or HF's reads up to about 200i cm⁻¹. "}, "known_errors": ["Where 17 saddles from the same search were set against experiments, mostly for small molecules on silicon and metals, r²SCAN+rVV10's energy from the gas was off by 0.38 eV on average (70% of their mean size), and too low in 16. Against seven measured activation energies of eliminations from silanes, halodisilanes and germanes in the gas, r²SCAN+rVV10 with zero-point terms was off by 0.18 eV on average (8%), and missed our mark on the changes between like reactions (0.28 eV off, or about 100% of their mean size). On those molecules ωB97M-V (7%) and CCSD(T) (5%) met our marks. The highest step of one atom's removal didn't predict the measured activation energies of eight whole etches of Si and SiO₂, and missed our mark. Three of those, all by halogens or their atoms, had a stage for which no path to a stable product was found, and the other five were off by 0.8 eV on average (about 80%). These checks, and any counts of repeated searches, are from calculations in our DFT code, another code. The quickest 26 of 28 steps that were searched afresh in both codes had the same sort of outcome, though in one a search found only a part of the path. Their r²SCAN+rVV10 barriers and other energies differed by a mean 0.018 eV (under 2%), and by at most 0.05 eV but for two reaction energies (0.13 and 0.28 eV), whose searches probably found different products. The other 2 weren't compared.", "In a random 44 steps with a whole barrier, a harder search from another seed moved that by a mean 0.04 eV (3%), and lowered no highest saddle by over 0.05 eV, but in two it found only a barrier 0.3 or 0.5 eV (5 or 48%) higher. Of eight with a partial or stray path, it lowered one by 1.05 eV (75% of those barriers' mean). Of 11 with no barrier, it gave a saddle in one. ", "Energies are electronic ones, extrapolated to no smearing, with no zero-point, thermal or entropy terms and no spin–orbit coupling. They hold for this slab and coverage, and the slab's size wasn't varied for this case."], "doubts": ["In this step both of the molecule's halves form new bonds. A step in which one atom is taken and the rest escapes as a radical wasn't searched, and may be easier."], "reacting_bonds": {"mechanism_searched": "The reacting Ge atom gains Cl, and the H atom from which it parts gains Cl.", "where_the_product's_search_began": "directly", "bonds_to_form": ["Ge49–Cl85", "H73–Cl86"], "bonds_to_break": ["Cl85–Cl86", "Ge49–H73"]}, "outcome": "No path for this step was found, so the barrier is unknown. The search ended thus: “The search with the potential found no path.” The product is the lowest that a separate search with the potential found, relaxed by DFT.", "values": [{"quantity": "barrier", "definition": "No path was found.", "eV": null}, {"quantity": "reaction energy", "definition": "The energy of the products apart less that of the reactants apart. It's negative where the step releases energy.", "eV": {"r²SCAN+rVV10": -2.66, "HSE06-D3(BJ)": -2.64, "rev-vdW-DF2": -2.49, "RPBE": -2.31}, "agreement": "The slab's 3 methods with dispersion agree on the sign, and span 0.17 eV, or 6% of r²SCAN+rVV10's value. RPBE, without dispersion, has the same sign as r²SCAN+rVV10.", "zero_point_term_to_add_eV": {"r²SCAN+rVV10": -0.01}}], "states": {"about": "All of these are r²SCAN+rVV10's, unless a key names another method. An atom's number is its place in the cell, and a bonded neighbour is any atom within about 1.3 times the sum of the covalent radii, which at a saddle can be a mere contact. Stiff vibrations are the harmonic ones above 1300 cm⁻¹, of the atoms around the reacting bonds alone. A slab's gap and edges are those of the whole thin slab at its k-points, surface states and underside included, so they aren't the material's own. Those points omit Γ, so they can overstate even the slab's gap, and serve only to compare states. Where a molecule has no bound empty level, its LUMO is a state of its box. The dipole is the whole cell's, and is positive where its positive end is on top. Bader's charges are left out where their basins were doubtful, and on a slab with covalent bonds between like atoms, where their signs can mislead. Hirshfeld's are on another scale, and are usually several times smaller. ", "in_order": [{"state": "the surface before the step", "is": "a minimum", "lengths_Å": {"Ge49–H73": 1.54}, "stiff_vibrations_per_cm": [2041, 2063, 2066], "bonded_neighbours_Å": {"Ge49": "H73 1.54, Ge55 2.43, Ge57 2.43, Ge45 2.44", "H73": "Ge49 1.54"}, "hirshfeld_charges_e": {"Ge49": 0.06, "H73": -0.06}, "gap_eV": {"r²SCAN+rVV10": 2.13, "HSE06-D3(BJ)": 2.47}, "band_edges_from_the_vacuum_eV": {"r²SCAN+rVV10": {"highest_filled": -4.97, "lowest_empty": -2.84}, "HSE06-D3(BJ)": {"highest_filled": -5.1, "lowest_empty": -2.63}}, "dipole_e_Å": 0.0}, {"state": "the arriving gas", "is": "a molecule of Cl₂", "lengths_Å": {"Cl85–Cl86": 1.99}, "bonded_neighbours_Å": {"Cl85": "Cl86 1.99", "Cl86": "Cl85 1.99"}, "hirshfeld_charges_e": {"Cl85": 0.0, "Cl86": 0.0}, "homo_lumo_gap_eV": {"r²SCAN+rVV10": 3.5, "HSE06-D3(BJ)": 4.8}}, {"state": "the surface after the step", "is": "a minimum", "lengths_Å": {"Ge49–Cl85": 2.21}, "stiff_vibrations_per_cm": [2073, 2076], "bonded_neighbours_Å": {"Ge49": "Cl85 2.21, Ge57 2.43, Ge55 2.43, Ge45 2.44", "Cl85": "Ge49 2.21"}, "hirshfeld_charges_e": {"Ge49": 0.1, "Cl85": -0.14}, "gap_eV": {"r²SCAN+rVV10": 2.13, "HSE06-D3(BJ)": 2.47}, "band_edges_from_the_vacuum_eV": {"r²SCAN+rVV10": {"highest_filled": -5.21, "lowest_empty": -3.08}, "HSE06-D3(BJ)": {"highest_filled": -5.38, "lowest_empty": -2.91}}, "dipole_e_Å": -0.19}, {"state": "the leaving gas", "is": "a molecule of HCl", "lengths_Å": {"H73–Cl86": 1.28}, "stiff_vibrations_per_cm": [2971], "bonded_neighbours_Å": {"H73": "Cl86 1.28", "Cl86": "H73 1.28"}, "hirshfeld_charges_e": {"H73": 0.11, "Cl86": -0.11}, "homo_lumo_gap_eV": {"r²SCAN+rVV10": 7.79, "HSE06-D3(BJ)": 8.31}}]}, "structures": {"about": "Positions in Å of the reacting groups and the atoms that hold them, with the vacuum along +z. The minima and saddles are r²SCAN+rVV10's. The slab is periodic in its plane, so two bonded atoms may be printed a cell apart.", "the surface before the step": "Ge45 6.00 0.00 13.23; Ge49 6.00 1.43 15.20; Ge55 4.00 2.81 15.21; Ge57 8.00 2.82 15.20; H73 6.01 0.53 16.46", "the surface after the step": "Ge45 5.99 -0.02 13.22; Ge49 6.00 1.49 15.14; Ge55 3.97 2.84 15.21; Ge57 8.02 2.83 15.21; Cl85 6.00 0.24 16.97"}, "run_times": ["search for the step's paths with the learned potential PET-MAD and D3(BJ), 2 runs (86 atoms): 2,040 to 3,810 s each on 16 vCPUs (AMD EPYC).", "starts for a second search with the learned potential PET-MAD and D3(BJ), 2 runs (86 atoms): 179 to 219 s each on 8 vCPUs (AMD EPYC, Intel Xeon).", "searches for saddles and their ends with a learned potential, and not DFT, 2 runs (86 atoms): 100 to 195 s each on one shared H100.", "search for the lowest product with the learned potential PET-MAD and D3(BJ), 2 runs (86 atoms): 109 to 235 s each on 16 vCPUs (AMD EPYC, Intel Xeon).", "r²SCAN+rVV10 relaxation in VASP, with the learned potential PET-MAD choosing the steps, 8 runs (84 to 86 atoms): 302 to 830 s each on 32 vCPUs (AMD EPYC, Intel Xeon).", "r²SCAN+rVV10 single point in VASP, after a rough start in RPBE, 8 runs (84 to 86 atoms): 231 to 425 s each on 32 vCPUs (AMD EPYC, Intel Xeon).", "r²SCAN+rVV10 relaxation of a molecule in VASP, with the learned potential PET-MAD choosing the steps, 2 runs (2 atoms): 76 to 92 s each on 8 vCPUs (AMD EPYC).", "r²SCAN+rVV10 single point of a molecule in VASP, after a rough start in RPBE, 2 runs (2 atoms): 94 to 130 s each on 8 vCPUs (AMD EPYC).", "first guesses at the step's saddles with the learned potential PET-MAD and D3(BJ) (86 atoms): 266 s on 16 vCPUs (AMD EPYC).", "relaxations with a learned potential, and not DFT (84 atoms): 10 s on one shared H100.", "checks of the proposed structures with the learned potential PET-MAD and D3(BJ) (86 atoms): 16 s on 8 vCPUs (AMD EPYC).", "rev-vdW-DF2 single point of a molecule in VASP, after a rough start in RPBE, 2 runs (2 atoms): 30 to 137 s each on 8 vCPUs (AMD EPYC).", "RPBE single point of a molecule in VASP, after a rough start in RPBE, 2 runs (2 atoms): 21 to 50 s each on 8 vCPUs (AMD EPYC).", "HSE06-D3(BJ) single point of a molecule in VASP, after a rough start in RPBE, 2 runs (2 atoms): 21 to 31 s each on 8 vCPUs (AMD EPYC).", "rev-vdW-DF2 single point in VASP, after a rough start in RPBE, 5 runs (84 to 86 atoms): 176 to 333 s each on 16 vCPUs (AMD EPYC, Intel Xeon).", "RPBE single point in VASP, after a rough start in RPBE, 5 runs (84 to 86 atoms): 163 to 293 s each on 16 vCPUs (AMD EPYC, Intel Xeon).", "HSE06-D3(BJ) single point in VASP, after a rough start in RPBE, 5 runs (84 to 86 atoms): 698 to 1,663 s each on 32 vCPUs (AMD EPYC, Intel Xeon).", "r²SCAN+rVV10 force constants by finite differences in VASP, 5 runs (84 to 86 atoms): 3,090 to 6,353 s each on 32 vCPUs (AMD EPYC, Intel Xeon).", "r²SCAN+rVV10 force constants by finite differences in VASP, 2 runs (2 atoms): 221 to 271 s each on 8 vCPUs (AMD EPYC).", "r²SCAN+rVV10 search for saddles and their ends in VASP, with the learned potential PET-MAD choosing the steps (86 atoms): 86,676 s on 32 vCPUs (AMD EPYC).", "search for open lines to the bond with the learned potential PET-MAD and D3(BJ) (86 atoms): 328 s on 16 vCPUs (Intel Xeon)."]}